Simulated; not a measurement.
{"formula": "KHF2", "space_group": "I4/mcm", "property": "relaxed structure and ground state", "method": {"name": "optB88-vdW", "program": "VASP 6.6.1", "in_general": "The crystal is relaxed with density functional theory in VASP, a plane-wave PAW code, using optB88-vdW, a nonlocal van der Waals functional, with spin. DFT starts from a learned potential's guess (PET-MAD or PET-OMat) where that lies near the starting structure, and from the starting structure too where the guess goes far. A few collinear magnetic orders are tried wherever a moment survives, and the relaxation keeps the starting symmetry unless such an order lowers it. All this is at 0 K, for perfectly ordered crystals, without zero-point energy, spin–orbit coupling or a Hubbard U. VASP gives the energies, forces and stresses, and our own optimiser moves the atoms and the cell, with the stress corrected for the finite cutoff."}, "structure": {"cell": {"a": 5.637, "c": 6.712}, "sites": [["K", "4a", 0, 0, 0.25], ["H", "4d", 0, 0.5, 0], ["F", "8h", 0.1444, 0.6444, 0]], "relaxed_in": "optB88-vdW", "starting_structure": "a measured one from the Crystallography Open Database", "before_relaxation": {"space_group": "I4/mcm", "cell": {"a": 5.67, "c": 6.81}, "sites": [["K", "4a", 0, 0, 0.25], ["H", "4d", 0, 0.5, 0], ["F", "8h", 0.1408, 0.6408, 0]]}}, "values": {"volume_Å3_per_atom": 13.33, "density_g_per_cm3": 2.43, "formation_energy_eV_per_atom": -2.408, "band_gap_eV": 7.18, "least_direct_gap_eV": 7.24, "magnetic_order": "none"}, "measured": ["Measured at an unlisted temperature: a = 5.670 Å and c = 6.810 Å (Peterson and Levy, The Journal of Chemical Physics, 1952; COD 1009029). The relaxed volume is 2.6% smaller. In the measured cell, the relaxed fractional coordinates put every atom within 0.03 Å of its measured place."], "notes_on_the_results": {"notes": ["Relaxed KHF₂: space group I4/mcm, 8 atoms in the primitive cell, 13.33 Å³ per atom, 2.43 g/cm³", "Neighbours: K has 8 F at 2.74 Å [KF₈ square antiprism]. H has 2 F at 1.15 Å (180° apart). F has 1 H at 1.15 Å and 4 K at 2.74 Å. The shortest K–K distance is 3.36 Å.", "Formation energy: −2.408 eV per atom, from bcc K (space group Im-3m), H₂ molecules and F₂ molecules.", "Magnetism: no moments survive from a start with parallel spins.", "Band gap (optB88-vdW): 7.18 eV, indirect, from the zone-boundary point k = (0, 0, 1) to Γ. The least direct gap is 7.24 eV, at Γ. Here k is in the reciprocal axes of the conventional cell."]}, "run_times": {"this_calculation": ["VASP, optB88-vdW single point, 2 runs (8 atoms): 26 s (75 k-points, spin-polarised, light settings) and 43 s (192 k-points) on 16 vCPUs.", "The learned potential PET-OMat, finite-difference Hessian to precondition DFT's relaxation (8 atoms): 12 s on 4 vCPUs (AMD EPYC).", "VASP, optB88-vdW relaxation (8 atoms, 75 k-points, 3 steps): 84 s on 16 vCPUs (AMD EPYC).", "VASP, optB88-vdW single point with band energies (8 atoms, 5×5×5 k-mesh, bands at 65 k-points): 61 s on 16 vCPUs (Intel Xeon).", "Together these used 58 vCPU-minutes."]}}